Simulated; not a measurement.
{"formula": "Sr5CaAl2O8F2", "space_group": "Fmm2", "property": "point defect", "of": {"defect": "Ho on Ca's site"}, "method": {"name": "r²SCAN supercell at one k-point, searched from several starting structures in PBEsol, corrected for its size, and set against HSE06's band edges, with the 4f electrons of Ho held in the core, as many as Ho³⁺ has", "program": "VASP 6.6.1, with our DFT code for the band edges and the permittivity, and pydefect 0.10.1 for the correction", "known_error": "This sort of defect wasn't checked systematically, but donors' levels deeper than 0.1 eV were 0.4 eV from measured ones on average, and anion vacancies' 0.6 eV; any level at which the 4f shell of Ho gains or loses an electron is missing, and so is any charge that needs one; formation energies were 0.5 eV off for Schottky and Frenkel pairs, nearly all in halides, and a like calculation of neutral oxygen vacancies was 0.8 eV off."}, "notes": ["Charges from +1 to −1 were calculated, in a supercell of 72 atoms whose images lie 9.5 Å apart. There, at one mean-value k-point, away from Γ, VASP relaxed twelve defect structures with PBEsol, and then, with r²SCAN, the best at each charge that the defect held. A relaxation stops, often at its first step in the second functional, once it is predicted to gain under 4 meV more in the first or 8 meV in the second, and that gain is counted. One that runs out of steps may have up to 50 meV left. The size correction (after Kumagai and Oba) uses a static permittivity of 16.1 to 17.1 by axis.", "The 4f electrons of Ho are held in the core, so any band edge, level or trapping that they would bring is left out.", "The remaining notes are on the crystal's structure and ground state.", "The gap in r²SCAN is typically 20 to 30% too narrow, by our tests."], "caution": "Some of these results are doubtful; see the notes after them.", "values": {"host_band_gap_eV": 5.99, "stable_charges": [1, 0], "further_charges_may_be_stable": true, "transition_levels": [{"charges": "+1/0", "above_valence_band_eV": 5.04, "below_conduction_band_eV": 0.95, "kind": "electron localised at the defect"}], "formation_energy_with_fermi_level_at_valence_band_top_eV": {"+1": -3.32, "0": 1.72, "-1": 8.12}, "formation_energy_with_fermi_level_in_mid_gap_eV": -0.32, "growth_for_these_energies": {"favours_the_defect": "most", "chemical_potentials_from_elements_at_0_K_eV": {"Ho": -1.57, "Ca": -0.91}, "in_equilibrium_with": ["the phases into which the crystal would decompose, in its place", "solid CaO from the Materials Project", "solid SrF₂ from the Materials Project", "solid Sr₂Al₃O₆F (structure by analogy)", "solid Sr₃AlO₄F from the Materials Project", "solid Ho₂O₃ from the Materials Project", "solid Sr₆Al₇O₁₆ (structure by analogy)"]}, "unpaired_electrons_outside_4f_shells": {"+1": 0, "0": 1}, "capture_of_a_carrier": {"charge_before": 0, "captures": "hole", "zero_phonon_line_eV": 5.04, "relaxation_energy_eV": 1.07, "mean_phonon_energy_meV": 57, "huang_rhys_factor": 18.8, "classical_barrier_to_nonradiative_capture_eV": 3.68, "emission_peak_if_radiative_eV": 3.97, "emission_width_at_300_K_eV": 0.65}}, "structure": {"cell": {"a": 9.514, "b": 11.077, "c": 9.41}, "sites": [["Sr", "4a", 0, 0, 0], ["Sr", "8b", 0.25, 0.25, 0.0903], ["Sr", "8d", 0.1678, 0, 0.3359], ["Ca", "4a", 0, 0, 0.6623], ["Al", "8c", 0, 0.2497, 0.3366], ["O", "8c", 0, 0.1471, 0.4831], ["O", "8c", 0, 0.1466, 0.1934], ["O", "16e", 0.1418, 0.1473, 0.8327], ["F", "8d", 0.2441, 0, 0.5872]], "relaxed_in": "r²SCAN", "starting_structure": "a calculated one from the Materials Project"}, "ground_state": {"method": "r²SCAN", "program": "our DFT code", "energy_above_hull_meV_per_atom": 9, "magnetic_order": "none"}, "notes_on_the_results": {"notes": ["Aligned by the mean electrostatic potential, HSE06's valence-band top lies 0.77 eV below r²SCAN's, and its conduction-band bottom 0.08 eV above r²SCAN's, whose gap is 5.14 eV with the supercell's settings. Unless it is said below, a deep level stays put while those edges move, so its depth changes by that edge's shift.", "At the level (+1/0) the electron is localised on a single Ho (one with 2 F and 6 O neighbours). Its energy is taken from the orbital that it fills, in the distorted cell with that orbital empty, since r²SCAN would spread it out, and moves with the conduction-band bottom from r²SCAN to HSE06. It isn't known whether the defect can turn negative, since no starting structure put a second electron into the first one's distortion.", "At a charge of +1, it has 6 O at 2.29 to 2.47 Å and 2 F at 2.40 Å, where Ca had 6 O at 2.35 to 2.66 Å and 2 F at 2.43 Å. At a charge of 0 the defect has the localised electron. 75% of its orbital is on one Ho, with 10% on one Sr nearby. The Ho's 6 bonds to O, of 2.29 to 2.47 Å, lengthen by 0.12 Å, and its 2 bonds to F, of 2.40 Å, shorten by 0.01 Å.", "At a charge of −1 it or the atoms near it can rearrange, but the best such structure that was found misses being stable by 0.40 eV where it comes nearest: it has 6 O at 2.07 to 2.57 Å and 2 F at 2.40 to 2.61 Å, where Ca had 6 O at 2.35 to 2.66 Å and 2 F at 2.43 Å, and one O atom has moved 1.0 Å towards the defect's site.", "These energies put the crystal 9 meV per atom above its competing phases of other formulas, which is within the functional's error, so it is taken as level with them, which narrows the chemical potentials' range or fixes them.", "At a charge of 0 the defect can capture a hole from the valence-band top, which frees 5.04 eV. The atoms then move, by 2.5 amu^½ Å in mass-weighted distance, and give 1.07 eV to phonons, so the emission peaks at 3.97 eV. Of that relaxation, 0.49 eV is the correction for the cell's size, mostly for the ions' polarisation beyond it. The motion and its forces are only those within the cell. By the forces that set off that motion, the phonons' mean energy is 57 meV, and so the Huang–Rhys factor is 19. That makes the band 0.58 eV wide at half its height in the cold, and 0.65 eV at 300 K. The two states' parabolas cross 3.7 eV up, which is the classical barrier to capture without light. Any error in HSE06's gap passes into these energies. Stiff modes rule the phonons' mean energy, so the Huang–Rhys factor is a lower bound. This isn't the light of a transition within Ho's own d or f shells, which wasn't calculated. The hole is taken from its band's edge, though by this method it first traps itself in this crystal, by 0.77 eV, which would lower the zero-phonon line by as much. In our tests in GaN, this method's emission peaks were 0.15 to 0.9 eV too low.", "Whether the perfect crystal traps an electron as deeply isn't known.", "F₂ and O₂ are taken as no richer than at 1000 K and 1 bar, and all else is at 0 K. With the Fermi level less than 3.32 eV above the valence-band top its energy is below zero, so it would form until it had pushed the Fermi level back.", "Only the nearest neighbours are listed, so longer bonds may be left out. HSE06 often makes so wide a gap too narrow, by a few tenths of an eV or, in the widest, by over 2 eV, so levels may lie further from one edge or both than is given, and one just inside the true gap may be missed. The edges' error also passes into the formation energies of charged states, and of those with a shallow or localised carrier."]}, "run_times": {"this_property": ["Our DFT code, r²SCAN single point (18 atoms, 36 k-points): 14 s on 4 vCPUs (Intel Xeon).", "Our DFT code, HSE06 single point with band energies (18 atoms, 3×3×3 k-mesh, bands at 2 k-points): 69 s on 16 vCPUs (Intel Xeon).", "Our DFT code, r²SCAN single point with band energies (18 atoms, 75 k-points, bands at 4 k-points): 16 s on 4 vCPUs (Intel Xeon).", "Our DFT code, r²SCAN DFPT Γ-point phonons, permittivity and Born charges with their ground state (18 atoms, 36 k-points, further k-points of its own for the field's response): 35 s on 16 vCPUs (AMD EPYC).", "pydefect, finite-size charge corrections, 19 runs: 2 to 5 s each on 4 vCPUs (AMD EPYC), summing to 51 s.", "Its runs, timed or not, include those on the perfect crystal, and any on an element, but not those behind its hull of competing phases."]}}